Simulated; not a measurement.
{"formula": "MgNpBr6", "space_group": "C2/m", "property": "magnetic ground state among collinear orders", "method": {"name": "r²SCAN+rVV10", "program": "dft", "known_error": "On compounds of Ce, Yb and the actinides in our tests, it told rightly whether a magnet has a net moment or is an antiferromagnet in 29 of 41, and gave moments to 30 of 43 that have no magnetic order."}, "notes": ["The moments are spins alone, and a site's is that within a sphere whose radius is about 0.4 of its atom's shortest bond.", "The values with spin–orbit coupling rest on a further run, with no atom moved and the spins started along c. All the others leave it out. A small change in an actinide's spin doesn't show that the coupling matters little.", "A partly filled 5f shell has several states in r²SCAN, and a calculation can end in one that is up to 0.1 eV per atom above the lowest, with another gap and another ranking of the magnetic orders.", "The moments on neptunium are the spins alone, without the orbital moment, which opposes the spin and is usually as large or larger. The real moments on neptunium, and their order, may be quite different, or they may vanish.", "The fillings of the 5f orbitals in these states weren't compared, so some of the difference between them may not be a coupling of the spins.", "r²SCAN puts the filled 5f levels of neptunium too high and the empty ones too low, so the real gap may be much wider than r²SCAN's, as it was by 1.5 to 2 eV in our tests of three dioxides."], "caution": "Some of these results are doubtful; see the notes after them.", "values": {"magnetic_order": "antiferromagnetic", "kind_of_order_is_decided_in_this_method": true, "net_moment_μB_per_formula_unit": 0.0, "site_moments_μB": {"Np": [2.96, -2.96]}, "with_spin_orbit": {"sizes_of_spin_moments_μB": {"Np": 2.81}}, "without_it_on_the_same_k_points": {"sizes_of_spin_moments_μB": {"Np": 2.96}}, "list_of_orders": [{"order": "the ground state's order (spins opposed in all of the Np–Np pairs at 6.70 Å, half at 6.73 Å and all at 6.76 Å)", "energy_meV_per_magnetic_atom": -140}, {"order": "spins opposed in none of the Np–Np pairs at 6.70 Å, half at 6.73 Å and all at 6.76 Å", "energy_meV_per_magnetic_atom": -139}, {"order": "spins opposed in none of the Np–Np pairs at 6.70 Å, all at 6.73 Å and none at 6.76 Å", "energy_meV_per_magnetic_atom": -0.5}, {"order": "parallel spins", "energy_meV_per_magnetic_atom": 0}]}, "structure": {"cell": {"a": 6.722, "b": 11.662, "c": 6.722, "beta": 108.54}, "sites": [["Mg", "2a", 0, 0, 0], ["Np", "2d", 0, 0.5, 0.5], ["Br", "4i", 0.2507, 0, 0.7518], ["Br", "8j", 0.2381, 0.161, 0.2403]], "relaxed_in": "r²SCAN+rVV10", "starting_structure": "a calculated one from the Alexandria database"}, "ground_state": {"method": "r²SCAN+rVV10", "program": "dft", "energy_above_hull_meV_per_atom": 20}, "notes_on_the_results": {"notes": ["By their coarse meshes of k-points, the list's energies can be several meV off.", "Spins are opposed in 3/4 of the Np–Np pairs at 6.73 Å and in none at 7.85 Å. The spins form alternating (1 1 −1) layers, 4.9 Å apart. With its spins parallel, the net moment is 3.00 μB per formula unit, which counts the spin outside the spheres too.", "This is the lowest state found from 11 collinear starts. The list's distances and energies, per Np, are from rougher runs with fewer k-points, on the structure relaxed from parallel spins. With the two compared states relaxed and with the full k-points, this state lies 141 meV per Np below parallel spins. The list leaves out further states, from +4.5 up."]}}